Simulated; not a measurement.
{"formula": "Ce2Ti2SiO9", "space_group": "C2/m", "property": "altermagnetism and spin splitting", "method": {"name": "r²SCAN+U (U = 1 eV on Ce and 1.4 eV on Ti)", "program": "dft", "known_error": "Its classing of a given order agreed with a second analysis for all 137 antiferromagnets in our tests, so it is as sure as the calculated order and structure."}, "notes": ["These values belong to the calculated collinear order, which may well not be the real one, and another order would have others.", "The remaining notes are on the crystal's structure and ground state.", "In our tests on UO₂, CeO₂ and CeF₃, the gap in r²SCAN+U was about 1 to 3 eV too narrow (against the measured gaps in Chen and Kaltsoyannis, J. Phys. Chem. C 126, 11426, 2022; Lukens et al., Chemical Science, 2023; and Itoh et al., Journal of Luminescence, 2009).", "r²SCAN+U can choose the wrong magnetic order, or give one to a crystal that really has none."], "caution": "The crystal's structure or ground state is in some doubt; see the notes after the results.", "structure": {"cell": {"a": 16.933, "b": 5.741, "c": 7.61, "beta": 111.17}, "sites": [["Ce", "4i", 0.1045, 0, 0.6929], ["Ce", "4i", 0.2102, 0, 0.3031], ["Ti", "4g", 0, 0.2422, 0], ["Ti", "4i", 0.4172, 0, 0.549], ["Si", "4i", 0.3371, 0, 0.0205], ["O", "4h", 0, 0.2759, 0.5], ["O", "4i", 0.0236, 0, 0.1796], ["O", "4i", 0.2427, 0, 0.8722], ["O", "4i", 0.3466, 0, 0.2391], ["O", "4i", 0.473, 0, 0.8137], ["O", "8j", 0.1183, 0.2576, 0.0154], ["O", "8j", 0.1614, 0.2586, 0.4816]], "relaxed_in": "r²SCAN+U (U = 1 eV on Ce and 1.4 eV on Ti)", "starting_structure": "a calculated one from the Materials Project"}, "values": {"is_altermagnet": false, "largest_spin_moment_within_a_sphere_μB": 0.94}, "ground_state": {"method": "r²SCAN+U", "program": "dft", "energy_above_hull_meV_per_atom": 1, "magnetic_order": "antiferromagnetic", "kind_of_order_is_decided_in_this_method": false}, "notes_on_the_results": {"notes": ["In the calculated order, spins are opposed in all of the Ce1–Ce1 pairs at 3.69 Å and in none of the Ce1–Ce2 pairs at 3.98 Å. An element's sites are numbered as they come in the structure. The real crystal's pattern can be another.", "It isn't an altermagnet, since an inversion takes one spin's atoms to the other's, which makes the two spins' bands the same at every k-point. None of the orders that were searched is one.", "The remaining notes are on the crystal's structure and ground state.", "The magnetic order is undecided, since the lowest states are too close to rank with confidence."]}}